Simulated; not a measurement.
{"formula": "ZnSiO3", "space_group": "C2/c", "property": "band gap", "method": {"name": "HSE06, without phonons or spin–orbit coupling, but for the values that name the coupling", "program": "dft"}, "notes": ["Coordinates of k are in the reciprocal axes of the conventional cell.", "The remaining notes are on the crystal's structure and ground state.", "The measured crystal that matches it was made under high pressure, and may be only metastable at normal pressure."], "structure": {"cell": {"a": 9.8, "b": 9.205, "c": 5.294, "beta": 111.73}, "sites": [["Zn", "4e", 0, 0.109, 0.25], ["Zn", "4e", 0, 0.7661, 0.25], ["Si", "8f", 0.1976, 0.4154, 0.2334], ["O", "8f", 0.1207, 0.2606, 0.1253], ["O", "8f", 0.1231, 0.0865, 0.644], ["O", "8f", 0.1448, 0.4735, 0.4737]], "relaxed_in": "r²SCAN", "starting_structure": "a measured one from the Crystallography Open Database"}, "values": {"band_gap_eV": 5.55, "gap_type": "indirect", "valence_top_at": "zone-boundary point k = (0, 1, 0)", "conduction_bottom_at": "Γ", "least_direct_gap_eV": 5.7, "least_direct_gap_at": "Γ", "band_gap_with_spin_orbit_eV": 5.55}, "ground_state": {"method": "r²SCAN", "program": "dft", "energy_above_hull_meV_per_atom": 28, "band_gap_eV": 4.21, "magnetic_order": "none"}, "notes_on_the_results": {"notes": ["Spin–orbit coupling doesn't change the gap in r²SCAN on this structure, and so is taken not to change HSE06's."], "on_the_method": {"known_error": "In our tests on crystals other than halides to which it gave 4 to 6 eV, HSE06 missed 14 measured band gaps by 0.4 eV on average, nearly always too narrow, and 28 edges of absorption by as much, either way."}}, "run_times": {"this_property": ["HSE06 single point with band energies (20 atoms, 24 k-points, bands at 1 k-point): 49 s on 16 vCPUs (AMD EPYC).", "r²SCAN+SOC single point with band energies (20 atoms, 45 k-points, with a search for the band edges): 4.7 min on 16 vCPUs (Intel Xeon).", "Together these used 89 vCPU-minutes.", "Of these, the runs added for a study of the band edges with spin–orbit coupling used 76 vCPU-minutes."]}}